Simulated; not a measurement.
{"formula": "PdS2", "space_group": "Pbca", "property": "phonon-limited carrier mobility", "of": {"carriers": "electrons"}, "method": {"name": "An attempt at the Boltzmann equation with all phonons and electron–phonon matrix elements in PBEsol at the structure given", "program": "ABINIT 10.8.3"}, "caution": "Some of these results are doubtful; see the notes after them.", "values": {"drift_mobility_300K_cm2_per_V_s": null}, "structure": {"cell": {"a": 5.479, "b": 5.562, "c": 7.512}, "sites": [["Pd", "4a", 0, 0, 0], ["S", "8c", 0.1049, 0.1104, 0.4175]], "relaxed_in": "r²SCAN+rVV10", "starting_structure": "a measured one from the Crystallography Open Database"}, "ground_state": {"method": "r²SCAN+rVV10", "program": "our DFT code", "energy_above_hull_meV_per_atom": 0, "magnetic_order": "none"}, "notes_on_the_results": {"notes": ["No value is given, since we calculate the scattering in PBEsol, in which this crystal's valence and conduction bands overlap or lie under 0.1 eV apart, or else meet once spin–orbit coupling is added.", "The remaining notes are on the crystal's structure and ground state.", "Learned potentials relaxed some other structures of this formula and put them higher, and DFT didn't calculate them, so one may still be lower.", "In r²SCAN+rVV10, a gap as narrow as this crystal's is often half the real one, or less."], "on_the_method": {"known_error": "It leaves out defects, dopants, polarons and two-phonon scattering, and our tests, in which ten mobilities came out 0.7 to 3.2 times those measured, had no run that failed a check, as this one did."}}, "run_times": {"this_property": ["ABINIT, PBEsol search for band valleys with its ground state (12 atoms): 5.8 min on 32 vCPUs (AMD EPYC)."]}}